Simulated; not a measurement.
{"formula": "YPd2Al", "space_group": "P6_3/mmc", "property": "electron–phonon coupling and superconductivity", "method": {"name": "Harmonic phonons and their coupling to the electrons by linear response in r²SCAN, without spin–orbit coupling, and then the isotropic Eliashberg equations, with an assumed μ* of 0.13, the conventional value (arXiv:cond-mat/9604124), which we take at the phonons' root mean square energy", "program": "dft", "known_error": "In our tests on 39 superconductors it gave 0.3 to 5.5 times the measured transition temperature, and typically 1.3 times, on 20 its λ was typically 1.5 times the value inferred from experiment, and a few metals that hardly superconduct, or don't, got transitions of up to 12 K."}, "notes": ["The mesh of phonons stands for a supercell 13 Å wide. The electrons' smearing of 0.4 eV, with which the phonons were calculated, can hide a weak charge-density wave. For the sums over the Fermi surface, the phonons and their coupling were interpolated onto a much denser mesh.", "A transition temperature of zero means that none was found down to 0.1 K.", "Our own script gets the gap at 0 K, which is Δ and not 2Δ, from the isotropic transition by Mitrović's fit, the coherence length from that gap, and the penetration depth from λ and the plasma energy, as means over directions for a crystal without defects."], "caution": "Some of these results are doubtful; see the notes after them.", "structure": {"cell": {"a": 4.345, "c": 9.15}, "sites": [["Y", "2c", "1/3", "2/3", 0.25], ["Pd", "4f", "1/3", "2/3", 0.5777], ["Al", "2a", 0, 0, 0]], "relaxed_in": "r²SCAN", "starting_structure": "a calculated one from the Materials Project"}, "values": {"electron_phonon_coupling_lambda": 0.38, "lambda_by_the_element_that_moves": {"Y": 0.1, "Pd": 0.2, "Al": 0.08}, "three_lowest_branches_share_of_lambda_percent": 23, "most_strongly_coupled_share_of_the_zone_that_gives_half_of_lambda_percent": 44, "superconducting_temperature_K": 0.18, "superconducting_temperature_at_other_mu_star_K": {"0.10": 0.47, "0.16": 0}, "superconducting_temperature_anisotropic_K": 0.22, "superconducting_temperature_by_mcmillans_formula_K": 0.21, "superconducting_temperature_by_allen_and_dynes_formula_K": 0.22, "superconducting_gap_meV": 0.028, "london_penetration_depth_nm": 45, "coherence_length_nm": 3100, "sommerfeld_coefficient_with_phonon_enhancement_mJ_per_K2_per_mol_of_formula_units": 7.8, "states_of_both_spins_at_fermi_level_per_eV_per_atom": 0.6, "plasma_energy_eV": 5.2, "root_mean_square_fermi_speed_1e6_m_per_s": 0.57, "coupling_weighted_logarithmic_mean_phonon_energy_meV": 15, "coupling_weighted_root_mean_square_phonon_energy_meV": 18, "lambda_times_mean_square_phonon_energy_meV2": 130, "phonon_energy_below_which_half_of_lambda_lies_meV": 16, "highest_phonon_energy_meV": 36}, "ground_state": {"method": "r²SCAN", "program": "dft", "energy_above_hull_meV_per_atom": 0, "magnetic_order": "none"}, "notes_on_the_results": {"notes": ["The density of states is averaged over much less than 0.1 eV, and a mean over that range differs from it.", "The anisotropic transition temperature is from equations that let the gap vary over the Fermi surface, and follow the density of states away from the Fermi level. At a quarter of that temperature, the middle 90% of the states at the Fermi level have gaps of 0.025 to 0.038 meV, a spread of 40% of their mean. With a transition under 1 K, that spread is unsure, and isn't among the values.", "With an eighth of the points on the mesh for the Fermi surface, λ comes out within 1%, and the transition within 0.1 K. The full mesh's density of states is within 3% of the converged one. The phonons' own mesh wasn't refined. At q = (0.5, 0, 0) and q = (0.5, 0, 0.5) in the reciprocal axes of the cell that is given, where a distortion would double the primitive cell, the phonons are merely interpolated, so an instability there could be missed.", "The remaining notes are on the crystal's structure and ground state.", "Learned potentials relaxed some other structures of this formula and put them higher, and DFT didn't calculate them, so one may still be lower."]}, "run_times": {"this_property": ["r²SCAN single point, 2 runs (8 atoms): 6 s (81 k-points) and 12 s (864 k-points) on 4 vCPUs (Intel Xeon 6975P-C).", "r²SCAN relaxation (8 atoms, 324 k-points, 4 steps): 12 s on 4 vCPUs (Intel Xeon 6975P-C).", "r²SCAN DFPT electron–phonon coupling with its ground state, Boltzmann resistivity and Eliashberg equations (8 atoms, 486 k-points, 18-point q-mesh, 9,216-point fine k- and q-mesh): 22 min on 60 vCPUs (Intel Xeon).", "Together these used 22 vCPU-hours."]}}